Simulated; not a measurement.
{"formula": "Sr2RhAg", "space_group": "P2_1/m", "property": "optical response and colour of a metal", "method": {"name": "r²SCAN", "program": "dft", "known_error": "In our tests on 21 metals, its reflectance near 633 nm missed the measured one by 4 percentage points in the median, but by 19 to 28 in copper, TiN and AuAl₂, and in an earlier test by 38 in VN."}, "notes": ["The spectrum is that of independent particles, without local fields or spin–orbit coupling. The free electrons' damping isn't calculated, but taken as 0.1 eV. The transitions between bands are smeared by 0.1 eV, and their lifetimes, which would smooth peaks and dips, are left out.", "A reflectance is a flat surface's at normal incidence, and the colour is that of its mirror reflection in daylight. They and ε are means over polarisations. The film is free-standing and has that mean ε, and the sunlight is AM1.5G. The sphere is far smaller than the wavelength, and a value for a range is a mean over photon energy. The dip is the lowest clear local minimum from 390 to 750 nm, and its place is only rough.", "r²SCAN puts the filled d bands of Ag too high, so any transitions from them begin too low, in a true metal by some tenths of an eV.", "The lowest plasmon is taken as the first energy at which ε₁ rises through zero with an ε₂ under 2, or under 5 if that zero is sharp. The strongest peak of energy loss can lie far higher."], "values": {"unscreened_plasma_energy_of_free_electrons_eV": 2.13, "least_unscreened_plasma_energy_over_polarisations_eV": 1.75, "polarisation_of_plasmon_and_onset": "in the direction in which the crystal conducts best", "lowest_plasmon_eV": 5.72, "interband_onset_eV": null, "reflectance_percent": {"450 nm": 48, "550 nm": 49, "633 nm": 50, "650 nm": 51}, "permittivity_at_633_nm": {"ε1": -1.2, "ε2": 15}, "dip_in_reflectance": {"wavelength_nm": 470, "reflectance_percent": 47}, "interband_ε2": {"0.5 eV": 35, "0.75 eV": 29, "1 eV": 31, "1.25 eV": 21, "1.5 eV": 20, "2 eV": 14, "3 eV": 9.7, "5 eV": 2.3}, "plasmonic_quality_−ε1/ε2_at_633_nm": 0.08, "colour_CIELAB": {"L*": 76, "a*": 0, "b*": 2, "C*": 2}, "sunlight_absorbed_by_an_opaque_piece_percent": 47, "daylight_through_a_10_nm_film_percent": 33, "width_of_hyperbolic_range_eV": 0.0, "absorption_of_a_small_sphere_in_water_um2_per_um3": {"400 to 700 nm": 21, "700 to 1350 nm": 6.4}, "mean_interband_ε2_from_800_to_2500_nm": 27}, "structure": {"cell": {"a": 6.181, "b": 4.478, "c": 8.652, "beta": 110.61}, "sites": [["Sr", "2e", 0.192, 0.25, 0.4211], ["Sr", "2e", 0.7252, 0.25, 0.9392], ["Rh", "2e", 0.1537, 0.25, 0.7814], ["Ag", "2e", 0.6396, 0.25, 0.2831]], "relaxed_in": "r²SCAN", "starting_structure": "a calculated one from the Alexandria database"}, "ground_state": {"method": "r²SCAN", "program": "dft", "energy_above_hull_meV_per_atom": 28, "magnetic_order": "none"}, "notes_on_the_results": {"notes": ["The free electrons' plasma energy is 2.13 eV (2.5 along b, 2.1 at 16° from a and 1.7 at 37° from c). The plasmon is given for light polarised in the direction in which the crystal conducts best. That polarisation's ε₁ first rises through zero at 0.49 eV, but with an ε₂ of 53 that is too damped to count as a plasmon. The lowest zero that is sharp, or has little loss, is the plasmon at 5.72 eV.", "Up to 8 eV, the mean ε₂ of the transitions between bands has a local peak of 2.9 at 6.7 eV. For light polarised in the direction in which the crystal conducts best, the ε₂ of the transitions between bands is already over 1 at 0.3 eV, the lowest energy that is looked at, so no onset is given. A clear window, in which it stays under 1 just above the plasmon, is looked for only where the plasmon lies under 5 eV.", "At 633 nm, by axis, ε is −4.4 + 16i along b, −0.92 + 13i at 52° from a and 1.8 + 15i at 32° from c. Depending on the polarisation, the reflectance runs from 47 to 56%, a contrast of 9 points.", "Between 0.5 and 5 eV, a small sphere of it in water absorbs with its most prominent peak at 4.38 eV, where its cross-section for each volume is 134 μm² per μm³ and ε is −2.9 + 2.3i for the polarisation that absorbs most. The sphere's plasmon needs ε₁ near −3.5 and a small ε₂.", "From 0.97 eV to 2.35 eV, ε₁ is negative for one polarisation and positive for another, and that is the widest of several such stretches. But to count as hyperbolic it has to be larger in size than ε₂ in both, and no such range is 0.05 eV wide. Within that stretch it comes nearest at 1.60 eV, where ε is −7.8 + 20i along b and 4.5 + 15i at 14° from a."]}, "run_times": {"this_property": ["r²SCAN single point with independent-particle optics (8 atoms, 270 k-points, 135-point k-mesh for the optics, 149 bands, k·p interpolation between the k-points): 2.3 min on 4 vCPUs (AMD EPYC)."]}}